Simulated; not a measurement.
{"formula": "HfNi2B4", "space_group": "Immm", "property": "Bader charges", "method": {"name": "r²SCAN, with Bader's analysis of the density", "program": "our DFT code", "known_error": "In our tests on over 100 crystals, our DFT code's and VASP's mean charges of an element differed by 0.01 e in the median, and by about 0.3 e at most, in perchlorates, where our DFT code's match a calculation with all the electrons."}, "notes": ["Sites are numbered by element in the order of the structure's list, and are given only where an element's atoms differ by 0.05 e or more.", "A Bader charge is not an oxidation state: in a salt it's usually smaller, and in an alloy it also counts how the atoms share the space.", "Our own script averages the atoms' charges, and gives any maximum of the density on a bond between two like atoms of a non-metal or metalloid to those atoms.", "Electrons between the atoms, as in an electride, count as an atom's unless the density has a maximum there.", "The values leave out spin–orbit coupling."], "caution": "The crystal's structure or ground state is in some doubt; see the notes after the results.", "values": {"mean_charges_e": {"Hf": 1.74, "Ni": 0.22, "B": -0.55}, "charges_of_unlike_sites_e": {"B1": -0.7, "B2": -0.39}, "mean_basin_volumes_Å3": {"Hf": 10.5, "Ni": 10.1, "B": 7.9}}, "structure": {"cell": {"a": 3.055, "b": 3.262, "c": 12.513}, "sites": [["Hf", "2a", 0, 0, 0], ["Ni", "4j", 0.5, 0, 0.1905], ["B", "4i", 0, 0, 0.425], ["B", "4j", 0.5, 0, 0.3528]], "relaxed_in": "r²SCAN", "starting_structure": "a calculated one from the Alexandria database"}, "ground_state": {"method": "r²SCAN", "program": "our DFT code", "energy_above_hull_meV_per_atom": 106, "magnetic_order": "ferromagnetic", "kind_of_order_is_decided_in_this_method": false}, "notes_on_the_results": {"notes": ["The remaining notes are on the crystal's structure and ground state.", "The magnetic order is undecided, since the lowest states are too close to rank with confidence. DFT often gives a metal weak moments that the real one lacks, so this one's may not be real."]}, "run_times": {"this_property": ["Our DFT code, r²SCAN single point with Bader charges (7 atoms, 1,600 k-points, spin-polarised): 60 s on 16 vCPUs (Intel Xeon)."]}}